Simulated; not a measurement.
{"material": "TaCr₂ on AlP(110)", "family": "metallic compounds on III–V and II–VI semiconductors", "design": {"semiconductor": "AlP", "face": "(110)", "contact": "TaCr2"}, "name": "TaCr₂ on AlP(110)", "semiconductor": "AlP", "semiconductor_face": "(110)", "contact": "TaCr2", "contact_structure": "relaxed from COD 1527318", "contact_space_group": "P6_3/mmc", "spin": "none, so any magnetic order is left out", "terminating_element": null, "segregated_element": null, "method": "Periodic cells of alternating semiconductor and contact, each with two interfaces and its own orientation of the contact, which takes the strain. The learned potential PET-MAD chose each cell's endings and arrangement. Our DFT code then relaxed all but the semiconductor's middle in r²SCAN (PAW, 480 eV). A barrier joins r²SCAN's Fermi level to the bulk's HSE06 band edges through the electrostatic potential in that middle, with spin–orbit coupling in the valence edge. It and the interface energy are means of the cell's two interfaces. The interface energy is against the bulk semiconductor and the strained contact, whose strain energy is the learned potential's, at the chemical potentials given, which are in the middle of any range that is left free, and against the pure element for any added atoms. That with no reservoir has each cell at the potentials that favour it least, of those that the two crystals allow. A relaxation has settled once its forces are under 0.12 eV/Å and the next step promises under 0.03 eV, or once they are under 0.35 eV/Å and two steps have gained under 0.03 eV.", "check_against_measurements": {"summary": "This method failed its comparison with measurements on such contacts. Against 47 published barriers of cleanly laid contacts on III–V crystals, nearly all pure metals and two on an antimony-covered face, it was 0.30 eV off (root mean square), and 0.19 eV too low on average. The difference between two contacts on one crystal was 0.22 eV off, which is worse than the 0.17 eV of predicting none, though the difference between two semiconductors under one metal did beat that. These compounds, the ordered alloys and interface energies are unchecked. So these values are this method's, and aren't known to be a real contact's.", "properties": {}}, "notes": ["with one cell, the barrier is that of the arrangement found, and another search could give a different one", "every interface is clean and at 0 K; the search lets the outer 3 to 4 Å of each crystal mix, which for a reactive metal can take up most or all of the contact, as that may be only 11 Å thick", "the search is short and can miss the lowest arrangement, and the barriers have no image lowering or band bending", "the k-mesh is shifted to leave out the zone's centre, so states at a band's very edge aren't sampled; a negative barrier means that the Fermi level lies in the band, and its size is rough", "VASP supplied the band edges' small steps from the k-mesh to the true extrema, and the spin–orbit shift"], "electron_barrier_eV": 0.46, "hole_barrier_eV": 1.8, "hse06_band_gap_eV": 2.26, "interface_energy_J_per_m2": 1.28, "interface_energy_with_no_reservoir_J_per_m2": 1.39, "values_are": "means over the cells", "cells_without_a_result": 0, "barrier_standard_error_eV": 0.14, "barrier_standard_error_is": "from the 0.14 eV by which such a contact's cells usually scatter", "chemical_potentials_against_the_elements_eV": {"Al": -0.75, "P": -0.75, "Ta": -0.16, "Cr": -0.08}, "cells": [{"contact_face": "(10-11)", "contact_strains_percent": [2.6, -6.2], "area_angstrom2": 84.7, "formula": "Al56Cr52P56Ta33", "electron_barrier_eV": 0.46, "hole_barrier_eV": 1.8, "interface_energy_J_per_m2": 1.28, "k_mesh": [4, 4, 1], "largest_force_eV_per_angstrom": 0.101, "relaxation_settled": true, "thickest_mixed_layer_angstrom": 1.3, "contact_atoms": 85, "contact_atoms_over_3.6_angstrom_from_the_semiconductors": 53, "structure_from_the_learned_potential": {"lattice_angstrom": [[7.738, 5.472, 0.0], [-7.738, 5.472, 0.0], [5.358, -1.533, 40.275]], "species": ["Cr", "Cr", "Cr", "Cr", "Cr", "Cr", "Cr", "Cr", "Cr", "Cr", "Ta", "Ta", "Ta", "Ta", "Cr", "Cr", "Cr", "Cr", "Cr", "Ta", "Al", "Ta", "Ta", "Ta", "P", "P", "Al", "Al", "P", "Al", "P", "P", "P", "P", "Al", "Al", "Al", "P", "Al", "Al", "Al", "Al", "Al", "P", "P", "P", "P", "Al", "P", "Al", "P", "Al", "P", "Al", "P", "Al", "P", "Al", "P", "Al", "P", "Al", "P", "Al", "P", "Al", "P", "Al", "P", "Al", "P", "Al", "P", "Al", "P", "Al", "P", "Al", "P", "Al", "P", "Al", "P", "Al", "P", "Al", "P", "Al", "P", "Al", "P", "Al", "P", "Al", "P", "Al", "P", "Al", "P", "Al", "P", "Al", "P", "P", "P", "P", "P", "Al", "Al", "Al", "Al", "Al", "P", "Al", "Al", "P", "P", "Al", "P", "Al", "P", "Al", "P", "Al", "Al", "P", "P", "P", "Al", "P", "Al", "Ta", "P", "Al", "P", "Ta", "Ta", "Al", "Ta", "Cr", "Ta", "Cr", "Cr", "Cr", "Cr", "Ta", "Ta", "Ta", "Ta", "Cr", "Cr", "Cr", "Cr", "Cr", "Cr", "Cr", "Cr", "Cr", "Cr", "Ta", "Ta", "Ta", "Ta", "Cr", "Cr", "Cr", "Cr", "Cr", "Cr", "Ta", "Ta", "Ta", "Ta", "Cr", "Cr", "Cr", "Cr", "Cr", "Cr", "Cr", "Cr", "Cr", "Cr", "Ta", "Ta", "Ta", "Ta", "Cr", "Cr", "Cr", "Cr", "Cr", "Cr", "Ta", "Ta", "Ta", "Ta"], "cartesian_positions_angstrom": [[2.191, 8.15, -15.562], [4.086, 6.804, -15.566], [0.201, 9.546, -15.548], [6.035, 5.401, -15.535], [-5.182, 4.974, -15.272], [-1.325, 2.229, -15.267], [-4.866, 7.287, -15.003], [-2.856, 5.877, -14.975], [-0.974, 4.524, -14.948], [0.966, 3.166, -14.947], [3.517, 4.377, -14.421], [-0.338, 7.128, -14.32], [0.497, 0.719, -13.856], [-3.331, 3.406, -13.808], [2.52, 6.732, -13.669], [-1.498, 9.512, -13.64], [0.984, 4.935, -13.436], [-2.993, 7.623, -13.314], [-4.561, 5.897, -13.085], [1.491, 9.12, -13.031], [-0.718, 2.966, -12.916], [5.334, 6.276, -12.906], [2.113, 2.692, -12.324], [-1.797, 5.478, -12.316], [4.268, 4.049, -11.955], [-0.293, 10.42, -11.807], [0.957, 6.694, -11.743], [-1.175, 8.112, -11.632], [-4.083, 4.377, -11.507], [3.381, 7.547, -11.431], [0.356, 4.278, -11.3], [5.635, 6.939, -9.874], [1.93, 1.6, -9.859], [-1.842, 6.865, -9.657], [4.026, 5.229, -9.719], [-0.05, 0.292, -9.636], [-3.94, 5.684, -9.577], [2.083, 6.676, -9.512], [0.025, 5.456, -9.325], [-2.042, 2.719, -7.828], [1.947, 2.701, -7.774], [1.965, 8.275, -7.726], [-1.869, 8.228, -7.69], [0.024, 9.643, -7.832], [-3.874, 4.194, -7.741], [3.905, 4.023, -7.717], [-0.035, 3.982, -7.582], [-3.866, 5.49, -5.766], [1.937, 6.851, -5.826], [0.0, 0.0, -5.812], [-1.91, 6.834, -5.796], [0.008, 5.472, -5.75], [-1.95, 1.368, -5.858], [3.873, 5.467, -5.806], [1.937, 1.361, -5.816], [-1.935, 8.208, -3.869], [-3.869, 4.104, -3.869], [1.935, 2.736, -3.869], [0.0, 9.576, -3.869], [1.935, 8.208, -3.869], [0.0, 4.104, -3.869], [-1.935, 2.736, -3.869], [3.869, 4.104, -3.869], [-7.738, 5.472, -1.935], [-1.935, 6.84, -1.935], [3.869, 5.472, -1.935], [1.935, 1.368, -1.935], [-3.869, 5.472, -1.935], [1.935, 6.84, -1.935], [0.0, 5.472, -1.935], [-1.935, 1.368, -1.935], [1.935, 2.736, 0.0], [0.0, 9.576, 0.0], [-1.935, 2.736, 0.0], [3.869, 4.104, 0.0], [-1.935, 8.208, 0.0], [-3.869, 4.104, 0.0], [1.935, 8.208, 0.0], [0.0, 4.104, 0.0], [3.869, 5.472, 1.935], [1.935, 1.368, 1.935], [0.0, 5.472, 1.935], [-1.935, 1.368, 1.935], [-7.738, 5.472, 1.935], [-1.935, 6.84, 1.935], [-3.869, 5.472, 1.935], [1.935, 6.84, 1.935], [-1.935, 2.736, 3.869], [3.869, 4.104, 3.869], [1.935, 8.208, 3.869], [0.0, 4.104, 3.869], [1.935, 2.736, 3.869], [0.0, 9.576, 3.869], [-1.935, 8.208, 3.869], [-3.869, 4.104, 3.869], [-0.002, 5.457, 5.809], [-1.945, 1.366, 5.81], [-3.87, 5.461, 5.814], [1.928, 6.831, 5.781], [3.866, 5.474, 5.77], [-5.806, 6.826, 5.815], [-0.01, -0.0, 5.81], [-1.927, 6.825, 5.803], [3.881, 4.061, 7.671], [-0.012, 4.066, 7.761], [-3.887, 4.108, 7.792], [-0.008, 9.607, 7.794], [1.9, 8.234, 7.663], [-1.945, 2.732, 7.732], [-1.91, 8.188, 7.72], [1.932, 2.708, 7.747], [3.892, 5.532, 9.48], [1.86, 6.704, 9.474], [-0.082, 5.368, 9.73], [-3.889, 5.492, 9.74], [5.841, 6.835, 9.68], [-1.933, 6.839, 9.683], [0.045, 10.94, 9.784], [-5.804, 6.896, 9.763], [1.801, 8.015, 11.329], [3.896, 4.263, 11.427], [-1.939, 8.317, 11.537], [-3.988, 3.97, 11.622], [1.947, 2.957, 11.61], [-1.971, 2.657, 11.647], [0.062, 9.595, 11.78], [-0.215, 4.288, 11.891], [-2.635, 6.951, 13.271], [3.734, 5.57, 13.349], [1.584, 6.909, 13.476], [1.869, 9.342, 13.615], [0.352, 2.468, 13.693], [5.818, 6.727, 13.77], [-3.14, 4.494, 13.846], [-5.653, 6.252, 14.252], [-0.626, 5.757, 14.338], [3.115, 3.114, 14.457], [-1.745, 8.397, 14.951], [-0.114, 10.682, 15.038], [2.048, 5.462, 15.196], [3.725, 7.732, 15.256], [-3.5, 6.466, 15.422], [0.423, 3.816, 15.621], [-4.977, 4.626, 15.781], [-1.21, 2.031, 15.848], [0.861, 7.974, 15.866], [4.791, 5.211, 15.923], [-2.218, 4.342, 16.529], [1.619, 1.613, 16.583], [-3.454, 8.223, 17.005], [-1.53, 6.888, 17.028], [2.399, 4.125, 17.129], [0.355, 5.563, 17.144], [-1.179, 9.165, 17.338], [2.688, 6.428, 17.406], [1.126, 10.087, 17.663], [6.916, 5.994, 17.698], [3.019, 8.74, 17.706], [5.022, 7.336, 17.728], [-4.024, 5.835, 18.246], [-0.166, 3.105, 18.322], [0.6, 7.656, 18.864], [4.484, 4.902, 18.885], [-1.223, 5.482, 18.968], [2.66, 2.745, 18.964], [-6.658, 6.37, 19.296], [-2.794, 3.65, 19.302], [-0.484, 10.007, 19.629], [3.396, 7.273, 19.641], [-2.29, 7.842, 19.678], [1.585, 5.11, 19.72], [-5.423, 4.19, 20.318], [-1.552, 1.446, 20.339], [-2.854, 5.415, 20.886], [1.017, 2.675, 20.907], [-4.741, 6.768, 20.891], [-0.875, 4.03, 20.915], [3.36, 3.574, 21.198], [-0.515, 6.317, 21.197], [-0.16, 8.593, 21.496], [3.711, 5.858, 21.512], [5.686, 4.48, 21.514], [1.825, 7.217, 21.508], [-7.219, 5.697, 22.072], [-3.358, 2.96, 22.089], [-2.607, 7.519, 22.684], [1.27, 4.778, 22.696], [-4.421, 5.345, 22.766], [-0.55, 2.607, 22.777], [5.615, 6.253, 23.139], [1.752, 8.987, 23.108], [4.056, 4.423, 23.454], [0.187, 7.143, 23.429], [2.25, 2.233, 23.51], [-1.632, 4.971, 23.493], [-0.907, 9.54, 24.124], [2.973, 6.791, 24.159]]}, "structure_relaxed_in_r2scan": {"lattice_angstrom": [[7.738, 5.472, 0.0], [-7.738, 5.472, 0.0], [5.366, -1.528, 40.324]], "species": ["Cr", "Cr", "Cr", "Cr", "Cr", "Cr", "Cr", "Cr", "Cr", "Cr", "Ta", "Ta", "Ta", "Ta", "Cr", "Cr", "Cr", "Cr", "Cr", "Ta", "Al", "Ta", "Ta", "Ta", "P", "P", "Al", "Al", "P", "Al", "P", "P", "P", "P", "Al", "Al", "Al", "P", "Al", "Al", "Al", "Al", "Al", "P", "P", "P", "P", "Al", "P", "Al", "P", "Al", "P", "Al", "P", "Al", "P", "Al", "P", "Al", "P", "Al", "P", "Al", "P", "Al", "P", "Al", "P", "Al", "P", "Al", "P", "Al", "P", "Al", "P", "Al", "P", "Al", "P", "Al", "P", "Al", "P", "Al", "P", "Al", "P", "Al", "P", "Al", "P", "Al", "P", "Al", "P", "Al", "P", "Al", "P", "Al", "P", "P", "P", "P", "P", "Al", "Al", "Al", "Al", "Al", "P", "Al", "Al", "P", "P", "Al", "P", "Al", "P", "Al", "P", "Al", "Al", "P", "P", "P", "Al", "P", "Al", "Ta", "P", "Al", "P", "Ta", "Ta", "Al", "Ta", "Cr", "Ta", "Cr", "Cr", "Cr", "Cr", "Ta", "Ta", "Ta", "Ta", "Cr", "Cr", "Cr", "Cr", "Cr", "Cr", "Cr", "Cr", "Cr", "Cr", "Ta", "Ta", "Ta", "Ta", "Cr", "Cr", "Cr", "Cr", "Cr", "Cr", "Ta", "Ta", "Ta", "Ta", "Cr", "Cr", "Cr", "Cr", "Cr", "Cr", "Cr", "Cr", "Cr", "Cr", "Ta", "Ta", "Ta", "Ta", "Cr", "Cr", "Cr", "Cr", "Cr", "Cr", "Ta", "Ta", "Ta", "Ta"], "cartesian_positions_angstrom": [[2.202, 8.155, -15.572], [4.091, 6.8, -15.585], [0.219, 9.552, -15.579], [6.055, 5.396, -15.542], [-5.144, 4.98, -15.308], [-1.311, 2.23, -15.283], [-4.848, 7.287, -15.021], [-2.845, 5.9, -14.989], [-0.971, 4.53, -14.979], [0.977, 3.182, -14.963], [3.519, 4.372, -14.429], [-0.371, 7.129, -14.331], [0.527, 0.718, -13.873], [-3.311, 3.408, -13.837], [2.523, 6.722, -13.697], [-1.481, 9.534, -13.662], [0.987, 4.937, -13.471], [-2.999, 7.618, -13.306], [-4.544, 5.952, -13.1], [1.515, 9.13, -13.106], [-0.737, 2.942, -12.898], [5.334, 6.261, -12.942], [2.127, 2.68, -12.299], [-1.766, 5.491, -12.334], [4.227, 4.077, -11.959], [-0.265, 10.4, -11.817], [0.938, 6.719, -11.784], [-1.167, 8.139, -11.606], [-4.075, 4.375, -11.53], [3.417, 7.551, -11.436], [0.355, 4.251, -11.306], [5.61, 6.938, -9.865], [1.925, 1.589, -9.84], [-1.852, 6.869, -9.665], [4.02, 5.212, -9.716], [-0.063, 0.293, -9.662], [-3.941, 5.681, -9.601], [2.086, 6.668, -9.536], [0.016, 5.468, -9.357], [-2.045, 2.726, -7.83], [1.932, 2.707, -7.773], [1.961, 8.271, -7.756], [-1.879, 8.222, -7.705], [0.014, 9.644, -7.839], [-3.88, 4.196, -7.743], [3.895, 4.018, -7.703], [-0.042, 4.002, -7.592], [-3.872, 5.494, -5.78], [1.935, 6.863, -5.828], [-0.006, -0.004, -5.828], [-1.915, 6.84, -5.791], [0.006, 5.48, -5.763], [-1.95, 1.376, -5.849], [3.87, 5.473, -5.818], [1.927, 1.365, -5.808], [-1.935, 8.208, -3.869], [-3.869, 4.104, -3.869], [1.935, 2.736, -3.869], [0.0, 9.576, -3.869], [1.935, 8.208, -3.869], [0.0, 4.104, -3.869], [-1.935, 2.736, -3.869], [3.869, 4.104, -3.869], [-7.738, 5.472, -1.935], [-1.935, 6.84, -1.935], [3.869, 5.472, -1.935], [1.935, 1.368, -1.935], [-3.869, 5.472, -1.935], [1.935, 6.84, -1.935], [0.0, 5.472, -1.935], [-1.935, 1.368, -1.935], [1.935, 2.736, 0.0], [0.0, 9.576, 0.0], [-1.935, 2.736, 0.0], [3.869, 4.104, 0.0], [-1.935, 8.208, 0.0], [-3.869, 4.104, 0.0], [1.935, 8.208, 0.0], [0.0, 4.104, 0.0], [3.869, 5.472, 1.935], [1.935, 1.368, 1.935], [0.0, 5.472, 1.935], [-1.935, 1.368, 1.935], [-7.738, 5.472, 1.935], [-1.935, 6.84, 1.935], [-3.869, 5.472, 1.935], [1.935, 6.84, 1.935], [-1.935, 2.736, 3.869], [3.869, 4.104, 3.869], [1.935, 8.208, 3.869], [0.0, 4.104, 3.869], [1.935, 2.736, 3.869], [0.0, 9.576, 3.869], [-1.935, 8.208, 3.869], [-3.869, 4.104, 3.869], [0.01, 5.459, 5.818], [-1.937, 1.374, 5.804], [-3.863, 5.463, 5.824], [1.938, 6.836, 5.778], [3.876, 5.476, 5.776], [-5.798, 6.835, 5.817], [-0.0, 0.004, 5.814], [-1.919, 6.826, 5.797], [3.895, 4.062, 7.659], [0.009, 4.078, 7.761], [-3.868, 4.123, 7.793], [0.011, 9.61, 7.776], [1.924, 8.242, 7.669], [-1.925, 2.745, 7.737], [-1.896, 8.194, 7.724], [1.948, 2.708, 7.774], [3.928, 5.54, 9.469], [1.896, 6.707, 9.455], [-0.06, 5.379, 9.741], [-3.854, 5.487, 9.772], [5.887, 6.827, 9.648], [-1.912, 6.847, 9.675], [0.092, 10.938, 9.771], [-5.769, 6.908, 9.794], [1.873, 7.995, 11.332], [3.921, 4.266, 11.389], [-1.913, 8.321, 11.529], [-3.914, 3.929, 11.621], [1.961, 2.993, 11.636], [-1.898, 2.634, 11.621], [0.11, 9.552, 11.712], [-0.214, 4.326, 11.894], [-2.676, 6.996, 13.279], [3.742, 5.527, 13.332], [1.574, 6.898, 13.467], [1.762, 9.345, 13.609], [0.296, 2.505, 13.677], [5.789, 6.691, 13.768], [-3.176, 4.517, 13.863], [-5.712, 6.218, 14.218], [-0.663, 5.79, 14.384], [3.049, 3.097, 14.516], [-1.746, 8.413, 14.956], [-0.145, 10.695, 15.169], [2.021, 5.409, 15.172], [3.688, 7.718, 15.259], [-3.519, 6.471, 15.465], [0.42, 3.819, 15.614], [-5.007, 4.588, 15.81], [-1.269, 2.033, 15.86], [0.834, 7.946, 15.882], [4.744, 5.205, 15.982], [-2.219, 4.329, 16.522], [1.609, 1.596, 16.587], [-3.473, 8.191, 17.032], [-1.553, 6.883, 17.062], [2.37, 4.136, 17.164], [0.328, 5.534, 17.155], [-1.213, 9.163, 17.376], [2.648, 6.417, 17.422], [1.095, 10.084, 17.725], [6.88, 5.992, 17.738], [2.984, 8.743, 17.697], [4.989, 7.335, 17.744], [-4.033, 5.814, 18.27], [-0.168, 3.101, 18.345], [0.564, 7.66, 18.88], [4.458, 4.9, 18.919], [-1.232, 5.47, 18.981], [2.645, 2.733, 18.983], [-6.67, 6.376, 19.318], [-2.807, 3.649, 19.312], [-0.506, 10.014, 19.671], [3.375, 7.287, 19.657], [-2.312, 7.839, 19.718], [1.57, 5.122, 19.751], [-5.435, 4.198, 20.341], [-1.559, 1.457, 20.367], [-2.862, 5.399, 20.907], [1.021, 2.659, 20.931], [-4.745, 6.769, 20.922], [-0.88, 4.04, 20.943], [3.352, 3.576, 21.227], [-0.52, 6.312, 21.224], [-0.165, 8.595, 21.522], [3.71, 5.862, 21.531], [5.68, 4.503, 21.538], [1.817, 7.242, 21.535], [-7.226, 5.702, 22.112], [-3.364, 2.971, 22.12], [-2.6, 7.52, 22.7], [1.277, 4.776, 22.715], [-4.412, 5.345, 22.805], [-0.539, 2.608, 22.801], [5.619, 6.273, 23.173], [1.755, 9.003, 23.146], [4.066, 4.44, 23.477], [0.192, 7.166, 23.458], [2.284, 2.23, 23.547], [-1.616, 4.988, 23.536], [-0.906, 9.565, 24.158], [2.96, 6.813, 24.177]]}}], "notes_on_the_results": {"notes": ["the search could add or remove atoms at the chemical potentials given, as if from a reservoir, and the interface energy includes what that gained; had the two crystals been their only source, with pure elements left over, the same cells would give 1.39 J/m², or less if those elements reacted in turn"]}, "run_times": ["structure search with the learned potential PET-MAD (197 atoms): 1,268 s on 16 vCPUs (AMD EPYC).", "r²SCAN relaxation in our DFT code (197 atoms): 201 s on 16 vCPUs (AMD EPYC).", "r²SCAN single point in our DFT code (197 atoms): 702 s on 60 vCPUs (AMD EPYC)."]}